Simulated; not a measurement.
{"formula": "Sr3MnSi2O8", "space_group": "P-3m1", "property": "band gap and magnetic moments under pressure", "method": {"name": "r²SCAN+U (U = 1.7 eV on Mn), from cells of slightly less and more volume with the shape and atoms relaxed, at 0 K", "program": "dft", "known_error": "In our tests of r²SCAN on nine mostly stiff crystals without moments, the gap's dE/d ln V was on average 1.0 eV from the measured one and its dE/dP 7 meV per GPa, though a soft crystal's error per GPa can be many times that, and those tests say nothing of a magnet's slopes."}, "notes": ["The remaining notes are on the crystal's structure and ground state.", "In our tests on oxides of divalent Mn or Ni, the gap in r²SCAN with a U was mostly too narrow, by up to 1.8 eV.", "r²SCAN+U can choose the wrong magnetic order, or give one to a crystal that really has none."], "caution": "Some of these results are doubtful; see the notes after them.", "structure": {"cell": {"a": 5.519, "c": 6.988}, "sites": [["Sr", "1a", 0, 0, 0], ["Sr", "2d", "1/3", "2/3", 0.3425], ["Mn", "1b", 0, 0, 0.5], ["Si", "2d", "1/3", "2/3", 0.7852], ["O", "2d", "1/3", "2/3", 0.0131], ["O", "6i", 0.1754, 0.8246, 0.6928]], "relaxed_in": "r²SCAN+U (U = 1.7 eV on Mn)", "starting_structure": "a calculated one from the Alexandria database"}, "values": {"gap_slope_with_pressure_meV_per_GPa": -3.8, "gap_slope_with_log_volume_eV": 0.4, "least_direct_gap_slope_with_log_volume_eV": 0.4, "log_moment_slope_with_log_volume": 0.02, "hydrostatic_bulk_modulus_GPa": 106}, "ground_state": {"method": "r²SCAN+U", "program": "dft", "energy_above_hull_meV_per_atom": 15, "band_gap_eV": 4.1, "magnetic_order": "antiferromagnetic"}, "notes_on_the_results": {"notes": ["With 2% less and more volume (steps of 0.02 in ln V), and the shape and atoms relaxed, in the same magnetic order, the pressure changes by +2.21 and −2.03 GPa, which is a bulk modulus of 106 GPa. Each 1% of volume changes a by 0.37% and c by 0.27%.", "The r²SCAN+U gap changes by −11 meV when squeezed and by +5 meV when stretched, so dE/d ln V is 0.40 eV and dE/dP is −3.8 meV per GPa. The two sides differ, so that slope is rough.", "The gap stays direct, so the least direct gap has nearly the same slope.", "The integral of the spin density's size, which is 0.36 μB per atom, changes by −0.04% when squeezed and by +0.04% when stretched, so d ln m/d ln V is 0.02.", "A slope of under 1 eV in the volume is within the method's error, so even its sign is unsure."]}, "run_times": {"this_property": ["r²SCAN+U relaxation in a fixed cell, 7 runs (28 atoms, 120 k-points, spin-polarised): from 26 s (2 steps) to 51 s (6 steps) on 16 vCPUs (AMD EPYC), summing to 4.3 min.", "r²SCAN+U single point with band energies, 3 runs (28 atoms, 120 k-points, bands at 33 k-points, spin-polarised): 25 to 34 s each on 16 vCPUs (AMD EPYC), summing to 87 s.", "Together these used 92 vCPU-minutes."]}}